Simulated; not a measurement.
{"formula": "C4H3N2O3PZn", "space_group": "P2_1/c", "property": "orbital make-up of the electronic states", "method": {"name": "r²SCAN+rVV10, with Löwdin's projections of the states", "program": "our DFT code", "known_error": "In our tests on 61 crystals, our DFT code and VASP agreed within 0.05 eV on a centre and 1 point on a share nine times in ten, but another choice of orbitals often changes a share by 10 to 60% of itself, and typically moves a centre by 0.1 eV, or by 0.3 for an early metal's d and 0.7 for a metal's p."}, "notes": ["Our DFT code projects the states on free atoms' orbitals, made orthogonal by Löwdin's method, and our own script averages over energy, so counts and shares are approximate.", "A shell's centre is the mean energy of the middle 80% of its filled states, over all its element's atoms, and its marks are the means around their 10% and 90% points. Its count includes its share of the bonds, so a formally empty shell has one too.", "In our tests against measurement (in arXiv:1505.05245 and arXiv:2007.11150), r²SCAN put the d states of Zn and Cd 1.6 to 3.2 eV too high.", "Energies are from the valence-band top, and states are counted down to −12 eV, or −17 for Zn 3d. A shell may have gaps between its marks, so its centre is a mean and needn't be a level. Weight in a distant band can pull a mark far out, and the centre too.", "The shares of the highest filled and the lowest empty state are means over any states that are degenerate with them. Those within 0.3 eV can differ, since a flatter band nearby can outweigh that state.", "The rest of the states lies in shells that aren't named, such as most elements' outer s, or in no orbital, as between the atoms. Most metals' empty p shells aren't projected on, so their neighbours' counts and shares take in part of that weight.", "The remaining notes are on the crystal's structure and ground state.", "The gap in r²SCAN+rVV10 is typically 20 to 30% too narrow, by our tests."], "caution": "Some of these results are doubtful; see the notes after them.", "structure": {"cell": {"a": 7.475, "b": 7.71, "c": 11.61, "beta": 118.67}, "sites": [["Zn", "4e", 0.0365, 0.2264, 0.399], ["C", "4e", 0.3134, 0.7251, 0.375], ["C", "4e", 0.3756, 0.0985, 0.1541], ["C", "4e", 0.4258, 0.5948, 0.2436], ["C", "4e", 0.4872, 0.2238, 0.0219], ["P", "4e", 0.0991, 0.6831, 0.8881], ["O", "4e", 0.0755, 0.1865, 0.7519], ["O", "4e", 0.0707, 0.6999, 0.4836], ["O", "4e", 0.1683, 0.5017, 0.9436], ["N", "4e", 0.2731, 0.664, 0.2572], ["N", "4e", 0.3325, 0.1667, 0.0379], ["H", "4e", 0.2476, 0.0529, 0.165], ["H", "4e", 0.3859, 0.5404, 0.148], ["H", "4e", 0.4486, 0.2253, 0.4258]], "relaxed_in": "r²SCAN+rVV10", "starting_structure": "a measured one from the Crystallography Open Database"}, "values": {"filled_shells": {"Zn 3d": {"electrons_per_atom": 9.9, "centre_eV": -4.08, "lower_mark_eV": -5.5, "upper_mark_eV": -2.0}, "C 2p": {"electrons_per_atom": 2.8, "centre_eV": -5.54, "lower_mark_eV": -10.7, "upper_mark_eV": -1.3}, "P 3p": {"electrons_per_atom": 1.3, "centre_eV": -5.33, "lower_mark_eV": -8.9, "upper_mark_eV": -2.5}, "O 2p": {"electrons_per_atom": 5.1, "centre_eV": -2.75, "lower_mark_eV": -6.3, "upper_mark_eV": -0.6}, "N 2p": {"electrons_per_atom": 3.6, "centre_eV": -4.77, "lower_mark_eV": -10.3, "upper_mark_eV": -1.2}, "H 1s": {"electrons_per_atom": 0.7, "centre_eV": -6.29, "lower_mark_eV": -10.6, "upper_mark_eV": -3.4}}, "shares_within_0.3_eV_of_the_valence_band_top_percent": {"O 2p": 48, "N 2p": 21, "Zn 3d": 11, "C 2p": 10, "H 1s": 2, "P 3p": 1, "the rest": 8}, "shares_within_0.3_eV_of_the_conduction_band_bottom_percent": {"N 2p": 53, "C 2p": 40, "O 2p": 1, "the rest": 4}, "shares_of_the_highest_filled_state_percent": {"O 2p": 34, "N 2p": 26, "Zn 3d": 14, "C 2p": 12, "H 1s": 2, "P 3p": 1, "the rest": 10}, "shares_of_the_lowest_empty_state_percent": {"N 2p": 53, "C 2p": 40, "O 2p": 1, "P 3p": 1, "the rest": 4}}, "ground_state": {"method": "r²SCAN+rVV10", "program": "our DFT code", "energy_above_hull_meV_per_atom": 222, "magnetic_order": "none"}, "notes_on_the_results": {"notes": ["What a shell has below the lowest energy that is counted, as in the 2s bands of N, O and F, is left out, so its count can be short. That limit may run through a band here, so the marks and centres of C 2p, N 2p and H 1s may depend on it.", "The remaining notes are on the crystal's structure and ground state.", "Its volume ends 5% smaller than in the measured structure from which it began."]}, "run_times": {"this_property": ["Our DFT code, r²SCAN+rVV10 single point with density of states (56 atoms, 48 k-points, 384-point k-mesh for the density of states): 2.4 min on 16 vCPUs (AMD EPYC)."]}}